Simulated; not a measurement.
{"series": "Ta adatoms on Ru(0001), under strain", "what_changes": "the biaxial strain", "about": "These values are gathered from the members' own records, and the series may have further members that aren't given here. A pair of members is compared in the methods that have both. The methods disagree on it if two put it in opposite orders, each by more than any stated margin, and it's otherwise too close to tell if one is within that margin. Signs are counted likewise. A percentage is null where the mean size is within the margin. Agreement between methods doesn't show that they're right.", "quantities": [{"quantity": "barrier for hopping, in the easiest direction, in eV", "methods_and_checks": [{"for": ["3% of biaxial compression", "1.5% of biaxial compression", "1.5% of biaxial tension", "3% of biaxial tension"], "about": "Plane-wave PAW in the DFT code. Sites and paths were searched on a learned potential that was corrected to each member's first method, and were converged in every semilocal one, while any hybrid's values are single points. A barrier for hopping is the highest saddle on the lowest route that was found from the adatom's lowest site to a copy of it, less that site's energy. On flat faces, mostly of metals, r²SCAN+rVV10's barriers have a median error of 26% against 87 measurements, which misses our mark of 20%. No strained, capped, alloyed or partly covered metal was among them."}, {"for": ["no strain"], "about": "Plane-wave PAW in the DFT code. Sites and paths were searched on a learned potential that was corrected to each member's first method, and were converged in every semilocal one, while any hybrid's values are single points. A barrier for hopping is the highest saddle on the lowest route that was found from the adatom's lowest site to a copy of it, less that site's energy. On flat faces, mostly of metals, r²SCAN+rVV10's barriers have a median error of 26% against 87 measurements, which misses our mark of 20%."}], "members": [{"member": "3% of biaxial compression", "r²SCAN+rVV10": 0.519, "PBEsol": 0.507, "RPBE": 0.481}, {"member": "1.5% of biaxial compression", "r²SCAN+rVV10": 0.541, "PBEsol": 0.528, "RPBE": 0.5}, {"member": "no strain", "r²SCAN+rVV10": 0.55, "PBEsol": 0.535, "RPBE": 0.507}, {"member": "1.5% of biaxial tension", "note": "Its own record lists a doubt.", "r²SCAN+rVV10": 0.54, "PBEsol": 0.526, "RPBE": 0.498}, {"member": "3% of biaxial tension", "r²SCAN+rVV10": 0.52, "PBEsol": 0.497, "RPBE": 0.473}], "agreement": {"margin": 0.02, "all methods": {"on_each_member's_sign": {"agree": 5, "disagree": 0}, "on_each_pair's_order": {"agree": 3, "disagree": 0, "too_close_to_tell": 7}}, "PBEsol against r²SCAN+rVV10": {"on_each_member's_sign": {"agree": 5, "disagree": 0}, "on_each_pair's_order": {"agree": 4, "disagree": 0, "too_close_to_tell": 6}, "mean_difference": -0.0154, "mean_absolute_difference_as_percent_of_the_mean_size": 2.9, "mean_absolute_difference_in_changes_between_members_as_percent_of_their_mean_size": null}, "RPBE against r²SCAN+rVV10": {"on_each_member's_sign": {"agree": 5, "disagree": 0}, "on_each_pair's_order": {"agree": 3, "disagree": 0, "too_close_to_tell": 7}, "mean_difference": -0.0422, "mean_absolute_difference_as_percent_of_the_mean_size": 7.9, "mean_absolute_difference_in_changes_between_members_as_percent_of_their_mean_size": null}}}, {"quantity": "adsorption energy, in eV", "methods_and_checks": ["Plane-wave PAW in the DFT code. Sites and paths were searched on a learned potential that was corrected to each member's first method, and were converged in every semilocal one, while any hybrid's values are single points. An adsorption energy is from the clean slab and the free atom, and is negative where the atom binds. Against 26 measured adsorption energies of metal atoms, nearly all on metals, r²SCAN+rVV10's median error is 26% (0.53 eV; always guessing the measured median gives 15%), and it binds too strongly in 21. That misses our mark of 10%."], "members": [{"member": "3% of biaxial compression", "r²SCAN+rVV10": -7.78, "PBEsol": -8.349, "RPBE": -6.984}, {"member": "1.5% of biaxial compression", "r²SCAN+rVV10": -7.927, "PBEsol": -8.499, "RPBE": -7.106}, {"member": "no strain", "r²SCAN+rVV10": -8.049, "PBEsol": -8.624, "RPBE": -7.211}, {"member": "1.5% of biaxial tension", "note": "Its own record lists a doubt.", "r²SCAN+rVV10": -8.174, "PBEsol": -8.747, "RPBE": -7.316}, {"member": "3% of biaxial tension", "r²SCAN+rVV10": -8.267, "PBEsol": -8.837, "RPBE": -7.388}], "agreement": {"margin": 0.02, "all methods": {"on_each_member's_sign": {"agree": 5, "disagree": 0}, "on_each_pair's_order": {"agree": 10, "disagree": 0}}, "PBEsol against r²SCAN+rVV10": {"on_each_member's_sign": {"agree": 5, "disagree": 0}, "on_each_pair's_order": {"agree": 10, "disagree": 0}, "mean_difference": -0.572, "mean_absolute_difference_as_percent_of_the_mean_size": 7.1, "mean_absolute_difference_in_changes_between_members_as_percent_of_their_mean_size": 1.2}, "RPBE against r²SCAN+rVV10": {"on_each_member's_sign": {"agree": 5, "disagree": 0}, "on_each_pair's_order": {"agree": 10, "disagree": 0}, "mean_difference": 0.838, "mean_absolute_difference_as_percent_of_the_mean_size": 10.4, "mean_absolute_difference_in_changes_between_members_as_percent_of_their_mean_size": 16.6}}}]}